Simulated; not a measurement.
{"formula": "Ti5TaOs4", "space_group": "P4/mmm", "property": "orbital make-up of the electronic states", "method": {"name": "r²SCAN, with Löwdin's projections of the states", "program": "our DFT code", "known_error": "In our tests on 61 crystals, our DFT code and VASP agreed within 0.05 eV on a centre and 1 point on a share nine times in ten, but another choice of orbitals often changes a share by 10 to 60% of itself, and typically moves a centre by 0.1 eV, or by 0.3 for an early metal's d and 0.7 for a metal's p."}, "notes": ["Our DFT code projects the states on free atoms' orbitals, made orthogonal by Löwdin's method, and our own script averages over energy, so counts and shares are approximate.", "A shell's centre is the mean energy of the middle 80% of its filled states, over all its element's atoms, and its marks are the means around their 10% and 90% points. Its count includes its share of the bonds, so a formally empty shell has one too.", "Energies are from the Fermi level, and states are counted down to −12 eV, or −17 for Ti 3d and Ta 5d. A shell may have gaps between its marks, so its centre is a mean and needn't be a level. Weight in a distant band can pull a mark far out, and the centre too.", "Densities of states are of both spins, and are converged to about 5%, except beside narrow peaks and in dips. Those at the Fermi level are averaged over about 0.1 eV, so beside a steep edge they take in its tail.", "The rest of the states lies in shells that aren't named, such as most elements' outer s, or in no orbital, as between the atoms. Most metals' empty p shells aren't projected on, so their neighbours' counts and shares take in part of that weight.", "These states are calculated without spin–orbit coupling, which would split Os 5d and Ta 5d."], "values": {"filled_shells": {"Ti 3d": {"electrons_per_atom": 2.8, "centre_eV": -2.49, "lower_mark_eV": -4.7, "upper_mark_eV": -0.6}, "Ta 5d": {"electrons_per_atom": 4.2, "centre_eV": -1.73, "lower_mark_eV": -3.7, "upper_mark_eV": -0.4}, "Os 5d": {"electrons_per_atom": 7.0, "centre_eV": -3.03, "lower_mark_eV": -4.8, "upper_mark_eV": -1.4}}, "states_at_the_fermi_level_per_eV_per_atom": 0.45, "mean_states_per_eV_per_atom_in_ranges_from_the_fermi_level": {"−1.5 to 0 eV": 0.75, "−0.3 to 0 eV": 0.44, "0 to 0.3 eV": 0.4, "0 to 1.5 eV": 0.69}, "shares_at_the_fermi_level_percent": {"Ti 3d": 51, "Ta 5d": 16, "Os 5d": 9, "the rest": 24}, "states_at_the_fermi_level_per_eV_per_atom_of_its_element": {"Ti 3d": 0.46, "Ta 5d": 0.72, "Os 5d": 0.097}}, "structure": {"cell": {"a": 3.081, "c": 15.963}, "sites": [["Ti", "1a", 0, 0, 0], ["Ti", "2g", 0, 0, 0.1931], ["Ti", "2g", 0, 0, 0.385], ["Ta", "1d", 0.5, 0.5, 0.5], ["Os", "2h", 0.5, 0.5, 0.0966], ["Os", "2h", 0.5, 0.5, 0.2902]], "relaxed_in": "r²SCAN", "starting_structure": "a calculated one from the Alexandria database"}, "ground_state": {"method": "r²SCAN", "program": "our DFT code", "energy_above_hull_meV_per_atom": 16, "magnetic_order": "none"}, "notes_on_the_results": {"notes": ["Within 1.5 eV of the Fermi level the density of states, per eV and atom and averaged over about 0.1 eV, is highest (1.60) at the upper end of that range. Within 1.5 eV of the Fermi level it is lowest (0.30) at +0.35 eV."]}, "run_times": {"this_property": ["Our DFT code, r²SCAN single point with density of states (10 atoms, 432 k-points, 2,205-point k-mesh for the density of states): 36 s on 16 vCPUs (Intel Xeon)."]}}